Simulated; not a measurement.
{"formula": "Rh4Zn2GaGe", "space_group": "P4/mmm", "property": "core-level shift in X-ray photoemission", "of": {"line": "Zn 2p", "reference": "zinc, in space group 194"}, "method": {"name": "r²SCAN without spin–orbit coupling, with a core electron lifted to the Fermi level on one atom in a supercell of 32 atoms, and the valence electrons relaxed (ΔSCF). Our own script subtracts the reference crystal's result", "program": "VASP 6.6.1", "known_error": "In our tests on 43 lines of metals it missed the measured shifts by 0.3 eV on average, and Pd's and Pt's in intermetallics were about 0.6 too high."}, "notes": ["The sites of Zn are numbered as the structure lists them, and a value without a site is the mean over its atoms.", "A positive shift is a higher binding energy than the reference's. The initial-state part is from the level's depth in the ground state, and the screening part is positive where the hole is screened less well than in the reference. Satellites, vibrations and surfaces are left out.", "The level's depth is from the crystal's own cell, and the screening part from two runs of the supercell with the same settings, with the hole and without. There the hole's atom is a species of its own, and the others may have softer PAW files.", "The reference was calculated at its measured structure."], "values": {"binding_energy_from_the_fermi_level_eV": 1021.56, "binding_energy_shift_eV": -0.24, "initial_state_part_eV": -0.54, "screening_part_eV": 0.3, "binding_energy_from_the_fermi_level_by_site_eV": {"Zn1": 1021.58, "Zn2": 1021.54}, "binding_energy_shift_by_site_eV": {"Zn1": -0.22, "Zn2": -0.26}, "initial_state_part_by_site_eV": {"Zn1": -0.54, "Zn2": -0.55}, "screening_part_by_site_eV": {"Zn1": 0.31, "Zn2": 0.29}, "counted_from": "the Fermi level", "reference_counted_from": "the Fermi level"}, "structure": {"cell": {"a": 4.228, "c": 5.976}, "sites": [["Rh", "4i", 0, 0.5, 0.2466], ["Zn", "1a", 0, 0, 0], ["Zn", "1d", 0.5, 0.5, 0.5], ["Ga", "1b", 0, 0, 0.5], ["Ge", "1c", 0.5, 0.5, 0]], "relaxed_in": "r²SCAN", "starting_structure": "a calculated one from the Open Quantum Materials Database"}, "ground_state": {"method": "r²SCAN", "program": "our DFT code", "energy_above_hull_meV_per_atom": 1, "magnetic_order": "none"}, "run_times": {"this_property": ["VASP, r²SCAN ground state with its core levels, 2 runs: 24 s (2 atoms, 8,750 k-points) and 2.2 min (8 atoms, 810 k-points) on 16 vCPUs (AMD EPYC).", "VASP, r²SCAN ΔSCF core-level binding energy from a ground state and a core-hole run, 3 runs: from 4.3 min to 4.5 min (both of those: 32 atoms, 75 k-points) on 16 vCPUs (AMD EPYC), summing to 13 min.", "Together these used 4.2 vCPU-hours.", "Its runs, timed or not, include those on its reference."]}}